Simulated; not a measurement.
{"material": "Ca₂In on CdZnTe₂(110)", "family": "metallic compounds on III–V and II–VI semiconductors", "design": {"semiconductor": "CdZnTe2", "face": "(110)", "contact": "Ca2In"}, "name": "Ca₂In on CdZnTe₂(110)", "semiconductor": "CdZnTe2", "semiconductor_face": "(110)", "contact": "Ca2In", "contact_structure": "relaxed from COD 7222694", "contact_space_group": "Pnma", "spin": "none, so any magnetic order is left out", "terminating_element": null, "segregated_element": null, "method": "Periodic cells of alternating semiconductor and contact, each with two interfaces and its own orientation of the contact, which takes the strain. The learned potential PET-MAD chose each cell's endings and arrangement. Our DFT code then relaxed all but the semiconductor's middle in r²SCAN (with that build's own PAW datasets, at 480 eV). That build's own runs of the bulk crystals set its energies and levels against tables of the crystals' lattices, energies of formation and HSE06 band edges. Those tables and the comparison with measurements were made beforehand, with older builds of our DFT code. A barrier joins r²SCAN's Fermi level to the bulk's HSE06 band edges through the electrostatic potential in that middle, with spin–orbit coupling in the valence edge. It and the interface energy are means of the cell's two interfaces. The interface energy is against the bulk semiconductor and the strained contact, whose strain energy is the learned potential's, at the chemical potentials given, which are in the middle of any range that is left free, and against the pure element for any added atoms. That with no reservoir has each cell at the potentials that favour it least, of those that the two crystals allow with the difference between the two mixed elements held as given. A relaxation has settled once its forces are under 0.12 eV/Å and the next step promises under 0.03 eV, or once they are under 0.35 eV/Å and two steps have gained under 0.03 eV.", "check_against_measurements": {"summary": "This method failed its comparison with measurements on such contacts. Against 47 published barriers of cleanly laid contacts on III–V crystals, nearly all pure metals and two on an antimony-covered face, it was 0.30 eV off (root mean square), and 0.19 eV too low on average. The difference between two contacts on one crystal was 0.22 eV off, which is worse than the 0.17 eV of predicting none, though the difference between two semiconductors under one metal did beat that. These compounds, the ordered alloys and interface energies are unchecked. So these values are this method's, and aren't known to be a real contact's.", "properties": {}}, "notes": ["every interface is clean and at 0 K; the search lets the outer 3 to 4 Å of each crystal mix, which for a reactive metal can take up most or all of the contact, as that may be only 11 Å thick", "the search is short and can miss the lowest arrangement, and the barriers have no image lowering or band bending", "the k-mesh is shifted to leave out the zone's centre, so states at a band's very edge aren't sampled; a negative barrier means that the Fermi level lies in the band, and its size is rough", "VASP supplied the band edges' small steps from the k-mesh to the true extrema, and the spin–orbit shift", "the two mixed elements' chemical potentials differ as the energies of formation of CdTe and ZnTe do, or as nearly as the contact allows", "CdZnTe₂ is an ordered crystal, which stands for the alloy with equal parts", "a parent compound's calculated gap is 0.2 to 0.4 eV too narrow, so this crystal's is probably narrower than the real alloy's", "the comparison with measurements above has no II–VI crystal; in a separate one, electron barriers on ZnS, ZnTe and CdTe were nearly 0.4 eV too low"], "caution": "Some of these results are doubtful; see the notes after them.", "electron_barrier_eV": 0.09, "hole_barrier_eV": 1.38, "hse06_band_gap_eV": 1.48, "interface_energy_J_per_m2": -1.69, "interface_energy_with_no_reservoir_J_per_m2": -1.42, "values_are": "means over the cells", "cells_without_a_result": 0, "barrier_standard_error_eV": 0.14, "barrier_standard_error_is": "from the difference between a cell's two interfaces", "chemical_potentials_against_the_elements_eV": {"Cd": -0.56, "Zn": -0.56, "Te": -0.56, "Ca": -0.35, "In": -0.7}, "cells": [{"contact_face": "(001)", "contact_strains_percent": [1.2, -3.4], "area_angstrom2": 114.0, "formula": "Ca51Cd28In24Te58Zn25", "electron_barrier_eV": 0.09, "hole_barrier_eV": 1.38, "interface_energy_J_per_m2": -1.69, "rough_electron_barriers_at_the_semiconductors_upper_and_lower_faces_from_the_field_in_its_middle_eV": [-0.05, 0.24], "k_mesh": [4, 2, 1], "largest_force_eV_per_angstrom": 0.039, "relaxation_settled": true, "thickest_mixed_layer_angstrom": 8.0, "contact_atoms": 75, "contact_atoms_over_3.6_angstrom_from_the_semiconductors": 32, "structure_from_the_learned_potential": {"lattice_angstrom": [[8.936, 0.0, 0.0], [0.0, 12.753, 0.0], [2.047, 6.197, 51.254]], "species": ["Zn", "Ca", "Cd", "In", "In", "Zn", "In", "Cd", "Ca", "Te", "Ca", "Te", "Cd", "Ca", "Ca", "Te", "Te", "Ca", "Te", "Te", "Ca", "Cd", "Te", "Ca", "Ca", "Zn", "Te", "Te", "Ca", "Zn", "Cd", "Te", "Te", "Cd", "Te", "Te", "Cd", "Cd", "Zn", "Te", "Zn", "Te", "Zn", "Te", "Zn", "Te", "Te", "Cd", "Te", "Cd", "Te", "Cd", "Te", "Cd", "Zn", "Te", "Zn", "Te", "Zn", "Te", "Zn", "Te", "Te", "Cd", "Te", "Cd", "Te", "Cd", "Te", "Cd", "Zn", "Te", "Zn", "Te", "Zn", "Te", "Zn", "Te", "Te", "Cd", "Te", "Cd", "Te", "Cd", "Te", "Cd", "Zn", "Te", "Zn", "Te", "Zn", "Te", "Zn", "Te", "Te", "Cd", "Te", "Cd", "Te", "Cd", "Te", "Cd", "Zn", "Zn", "Zn", "Te", "Zn", "Te", "Te", "Te", "Cd", "Cd", "Cd", "Ca", "Te", "Ca", "Ca", "Te", "Te", "Ca", "Te", "Te", "Ca", "Te", "Ca", "Ca", "Te", "Ca", "Te", "Cd", "In", "Te", "Ca", "Ca", "Ca", "In", "In", "Ca", "Ca", "Ca", "In", "In", "In", "Zn", "Ca", "Ca", "Ca", "In", "In", "Ca", "Ca", "Ca", "In", "In", "In", "In", "Ca", "Ca", "Ca", "Ca", "Ca", "Ca", "In", "In", "In", "Ca", "Ca", "Ca", "Ca", "Ca", "Ca", "In", "In", "In", "Ca", "Ca", "Ca", "Ca", "Ca", "Ca", "In", "In", "In", "Ca", "Ca", "Ca"], "cartesian_positions_angstrom": [[3.654, 4.262, -19.182], [9.639, 7.577, -18.419], [2.714, 1.958, -18.372], [7.404, 10.881, -18.491], [0.559, 4.108, -17.841], [8.314, 12.456, -16.442], [5.228, 3.218, -17.225], [1.646, 11.853, -17.973], [5.111, 0.026, -17.346], [2.685, 9.356, -16.566], [3.796, 6.299, -16.884], [6.66, 7.756, -17.351], [7.678, 2.253, -16.09], [7.036, 5.353, -15.25], [2.044, 2.345, -15.252], [1.082, 5.789, -15.45], [3.955, -0.146, -14.536], [9.132, 8.699, -14.643], [4.324, 4.4, -14.209], [7.927, 11.485, -13.985], [5.049, 9.704, -14.303], [7.797, 2.962, -13.316], [2.552, 8.593, -12.586], [1.865, 11.672, -12.49], [4.738, 1.797, -12.284], [6.354, 5.013, -12.175], [6.848, 7.644, -12.708], [1.564, 2.034, -12.178], [2.144, 5.491, -12.288], [7.818, 0.516, -11.788], [7.164, 2.839, -10.348], [4.511, 11.522, -10.274], [4.513, 4.796, -10.088], [6.629, 9.447, -10.355], [8.938, 5.085, -9.974], [8.837, 11.316, -10.022], [2.369, 9.612, -9.914], [2.112, 3.288, -9.598], [-0.046, -0.009, -7.758], [6.653, 7.929, -7.929], [-0.06, 6.456, -7.728], [6.725, 1.522, -7.86], [4.574, -0.079, -7.857], [2.264, 7.82, -7.82], [4.53, 6.322, -7.829], [2.268, 1.327, -7.72], [0.0, 11.288, -5.585], [6.702, 9.564, -5.585], [0.0, 4.912, -5.585], [6.702, 3.188, -5.585], [4.468, 11.288, -5.585], [2.234, 9.564, -5.585], [4.468, 4.912, -5.585], [2.234, 3.188, -5.585], [0.0, 0.0, -3.351], [6.702, 7.841, -3.351], [0.0, 6.376, -3.351], [6.702, 1.464, -3.351], [4.468, 0.0, -3.351], [2.234, 7.841, -3.351], [4.468, 6.376, -3.351], [2.234, 1.464, -3.351], [0.0, 11.288, -1.117], [6.702, 9.564, -1.117], [0.0, 4.912, -1.117], [6.702, 3.188, -1.117], [4.468, 11.288, -1.117], [2.234, 9.564, -1.117], [4.468, 4.912, -1.117], [2.234, 3.188, -1.117], [0.0, 0.0, 1.117], [6.702, 7.841, 1.117], [0.0, 6.376, 1.117], [6.702, 1.464, 1.117], [4.468, 0.0, 1.117], [2.234, 7.841, 1.117], [4.468, 6.376, 1.117], [2.234, 1.464, 1.117], [0.0, 11.288, 3.351], [6.702, 9.564, 3.351], [0.0, 4.912, 3.351], [6.702, 3.188, 3.351], [4.468, 11.288, 3.351], [2.234, 9.564, 3.351], [4.468, 4.912, 3.351], [2.234, 3.188, 3.351], [0.0, 0.0, 5.585], [6.702, 7.841, 5.585], [0.0, 6.376, 5.585], [6.702, 1.464, 5.585], [4.468, 0.0, 5.585], [2.234, 7.841, 5.585], [4.468, 6.376, 5.585], [2.234, 1.464, 5.585], [-0.124, 11.381, 7.865], [6.747, 9.386, 7.985], [0.053, 4.904, 7.765], [6.838, 3.043, 7.894], [4.456, 11.139, 7.686], [2.059, 9.593, 7.775], [4.606, 4.791, 7.704], [2.308, 3.185, 7.776], [3.767, -0.286, 9.733], [8.894, 6.271, 10.003], [0.074, -0.046, 10.272], [7.015, 1.808, 10.591], [4.547, 5.738, 10.167], [6.567, 7.649, 10.32], [2.246, 1.721, 10.204], [1.756, 8.263, 10.382], [2.296, 5.186, 11.38], [0.823, 10.7, 11.651], [-0.317, 4.021, 11.582], [4.481, 2.835, 12.186], [4.141, 11.268, 11.946], [4.254, 8.162, 12.383], [8.722, 7.2, 13.192], [6.431, 5.008, 13.337], [9.875, 1.904, 15.335], [6.994, 12.054, 13.032], [2.611, 6.234, 14.25], [9.191, 10.094, 14.507], [2.756, 12.048, 14.684], [5.162, 1.266, 14.903], [7.209, 3.377, 15.904], [5.294, 6.502, 15.764], [5.084, 9.553, 15.1], [2.334, 8.595, 16.545], [8.47, 6.468, 16.46], [6.924, -0.192, 16.685], [4.602, 4.68, 18.545], [2.379, 11.536, 17.79], [3.999, 1.501, 18.007], [7.371, 9.267, 17.173], [1.916, 4.494, 16.801], [6.754, 2.744, 19.092], [4.7, 7.56, 18.696], [7.706, 5.852, 19.31], [0.395, 1.077, 18.369], [3.978, 10.435, 20.075], [1.617, 3.58, 20.36], [7.123, 11.525, 19.29], [0.477, 8.365, 20.58], [0.89, 11.175, 20.27], [4.777, 3.419, 21.658], [-1.142, 11.3, 22.205], [2.939, 6.586, 21.255], [5.425, 0.534, 20.827], [6.549, 8.677, 20.651], [2.26, 0.633, 22.27], [4.868, 9.242, 23.386], [-0.787, 4.816, 22.751], [8.183, 1.685, 21.377], [5.076, 6.01, 23.754], [-0.427, 1.828, 24.204], [1.867, 10.042, 22.738], [2.299, 4.031, 24.127], [5.64, 13.032, 24.089], [-0.778, 8.147, 23.83], [6.008, 3.574, 25.518], [0.548, 11.82, 25.388], [2.529, 7.56, 25.166], [3.236, 1.47, 25.699], [6.686, 10.338, 25.799], [0.113, 5.742, 26.073], [6.141, 7.15, 26.703], [0.476, 2.674, 27.065], [3.643, 11.06, 26.732], [3.281, 4.902, 27.649], [6.716, 0.507, 27.639], [0.386, 9.004, 27.947], [6.425, 3.701, 28.653], [0.781, 12.29, 28.652], [3.42, 8.147, 28.295], [3.474, 1.509, 28.966], [6.228, 10.067, 29.063], [-0.072, 5.615, 29.441], [5.112, 6.332, 30.337], [-0.175, 1.955, 30.552], [3.022, 10.65, 30.359], [2.558, 3.985, 30.723], [5.646, 12.8, 30.791], [-1.209, 8.179, 31.052], [5.794, 3.074, 31.859], [-0.293, 11.341, 31.85], [1.714, 7.409, 32.204]]}, "structure_relaxed_in_r2scan": {"lattice_angstrom": [[8.936, 0.0, 0.0], [0.0, 12.753, 0.0], [2.217, 6.242, 51.309]], "species": ["Zn", "Ca", "Cd", "In", "In", "Zn", "In", "Cd", "Ca", "Te", "Ca", "Te", "Cd", "Ca", "Ca", "Te", "Te", "Ca", "Te", "Te", "Ca", "Cd", "Te", "Ca", "Ca", "Zn", "Te", "Te", "Ca", "Zn", "Cd", "Te", "Te", "Cd", "Te", "Te", "Cd", "Cd", "Zn", "Te", "Zn", "Te", "Zn", "Te", "Zn", "Te", "Te", "Cd", "Te", "Cd", "Te", "Cd", "Te", "Cd", "Zn", "Te", "Zn", "Te", "Zn", "Te", "Zn", "Te", "Te", "Cd", "Te", "Cd", "Te", "Cd", "Te", "Cd", "Zn", "Te", "Zn", "Te", "Zn", "Te", "Zn", "Te", "Te", "Cd", "Te", "Cd", "Te", "Cd", "Te", "Cd", "Zn", "Te", "Zn", "Te", "Zn", "Te", "Zn", "Te", "Te", "Cd", "Te", "Cd", "Te", "Cd", "Te", "Cd", "Zn", "Zn", "Zn", "Te", "Zn", "Te", "Te", "Te", "Cd", "Cd", "Cd", "Ca", "Te", "Ca", "Ca", "Te", "Te", "Ca", "Te", "Te", "Ca", "Te", "Ca", "Ca", "Te", "Ca", "Te", "Cd", "In", "Te", "Ca", "Ca", "Ca", "In", "In", "Ca", "Ca", "Ca", "In", "In", "In", "Zn", "Ca", "Ca", "Ca", "In", "In", "Ca", "Ca", "Ca", "In", "In", "In", "In", "Ca", "Ca", "Ca", "Ca", "Ca", "Ca", "In", "In", "In", "Ca", "Ca", "Ca", "Ca", "Ca", "Ca", "In", "In", "In", "Ca", "Ca", "Ca", "Ca", "Ca", "Ca", "In", "In", "In", "Ca", "Ca", "Ca"], "cartesian_positions_angstrom": [[3.568, 4.235, -19.195], [9.563, 7.531, -18.498], [2.612, 1.916, -18.35], [7.265, 10.878, -18.533], [0.533, 4.077, -17.879], [8.205, 12.412, -16.481], [5.089, 3.182, -17.202], [1.498, 11.844, -18.115], [4.982, 0.0, -17.381], [2.642, 9.311, -16.672], [3.791, 6.329, -16.95], [6.67, 7.745, -17.232], [7.579, 2.182, -16.109], [7.046, 5.263, -15.288], [2.012, 2.29, -15.259], [1.106, 5.682, -15.443], [3.982, -0.223, -14.527], [9.184, 8.588, -14.67], [4.323, 4.44, -14.199], [7.977, 11.337, -14.061], [5.103, 9.594, -14.424], [7.808, 2.857, -13.322], [2.6, 8.576, -12.605], [1.864, 11.648, -12.541], [4.791, 1.865, -12.422], [6.383, 4.933, -12.178], [6.901, 7.572, -12.654], [1.602, 2.034, -12.156], [2.129, 5.503, -12.28], [7.683, 0.434, -11.948], [7.16, 2.901, -10.405], [4.517, 11.463, -10.246], [4.493, 4.878, -10.06], [6.632, 9.424, -10.385], [9.003, 5.083, -9.888], [8.823, 11.307, -10.05], [2.328, 9.611, -9.954], [2.178, 3.288, -9.594], [-0.064, -0.011, -7.802], [6.672, 7.935, -7.913], [-0.029, 6.49, -7.723], [6.726, 1.536, -7.887], [4.591, -0.078, -7.882], [2.278, 7.86, -7.806], [4.53, 6.358, -7.838], [2.272, 1.313, -7.706], [0.0, 11.288, -5.585], [6.702, 9.564, -5.585], [0.0, 4.912, -5.585], [6.702, 3.188, -5.585], [4.468, 11.288, -5.585], [2.234, 9.564, -5.585], [4.468, 4.912, -5.585], [2.234, 3.188, -5.585], [0.0, 0.0, -3.351], [6.702, 7.841, -3.351], [0.0, 6.376, -3.351], [6.702, 1.464, -3.351], [4.468, 0.0, -3.351], [2.234, 7.841, -3.351], [4.468, 6.376, -3.351], [2.234, 1.464, -3.351], [0.0, 11.288, -1.117], [6.702, 9.564, -1.117], [0.0, 4.912, -1.117], [6.702, 3.188, -1.117], [4.468, 11.288, -1.117], [2.234, 9.564, -1.117], [4.468, 4.912, -1.117], [2.234, 3.188, -1.117], [0.0, 0.0, 1.117], [6.702, 7.841, 1.117], [0.0, 6.376, 1.117], [6.702, 1.464, 1.117], [4.468, 0.0, 1.117], [2.234, 7.841, 1.117], [4.468, 6.376, 1.117], [2.234, 1.464, 1.117], [0.0, 11.288, 3.351], [6.702, 9.564, 3.351], [0.0, 4.912, 3.351], [6.702, 3.188, 3.351], [4.468, 11.288, 3.351], [2.234, 9.564, 3.351], [4.468, 4.912, 3.351], [2.234, 3.188, 3.351], [0.0, 0.0, 5.585], [6.702, 7.841, 5.585], [0.0, 6.376, 5.585], [6.702, 1.464, 5.585], [4.468, 0.0, 5.585], [2.234, 7.841, 5.585], [4.468, 6.376, 5.585], [2.234, 1.464, 5.585], [-0.11, 11.375, 7.85], [6.754, 9.409, 7.972], [0.022, 4.912, 7.742], [6.803, 3.062, 7.899], [4.455, 11.12, 7.647], [2.055, 9.569, 7.812], [4.562, 4.807, 7.7], [2.266, 3.189, 7.806], [3.751, -0.309, 9.697], [8.809, 6.267, 10.01], [0.024, -0.058, 10.293], [7.022, 1.801, 10.466], [4.504, 5.822, 10.135], [6.544, 7.748, 10.292], [2.25, 1.69, 10.196], [1.738, 8.165, 10.35], [2.319, 5.041, 11.434], [0.883, 10.701, 11.659], [-0.344, 4.04, 11.497], [4.529, 2.754, 12.234], [3.966, 11.167, 11.898], [4.208, 8.038, 12.368], [8.791, 7.068, 13.217], [6.437, 4.951, 13.276], [10.18, 1.937, 15.608], [6.771, 11.502, 13.279], [2.655, 6.149, 14.291], [9.26, 9.978, 14.509], [2.77, 11.998, 14.753], [5.353, 1.074, 14.817], [7.345, 3.287, 15.829], [5.338, 6.408, 15.761], [5.084, 9.459, 15.023], [2.381, 8.54, 16.663], [8.457, 6.399, 16.38], [6.971, 0.005, 17.044], [4.784, 4.534, 18.314], [2.56, 11.458, 17.863], [3.96, 1.532, 17.79], [7.311, 9.183, 17.148], [1.982, 4.615, 17.018], [6.732, 2.519, 18.991], [4.762, 7.345, 18.747], [7.827, 5.637, 19.258], [0.551, 1.061, 18.597], [4.283, 10.208, 20.051], [1.614, 3.677, 20.423], [7.308, 11.303, 19.393], [-0.148, 8.537, 20.427], [0.985, 11.106, 20.203], [4.841, 3.561, 21.447], [-1.031, 11.416, 22.372], [2.645, 6.837, 21.169], [5.463, 0.401, 20.806], [6.116, 7.63, 21.355], [2.297, 0.622, 22.229], [4.756, 9.517, 23.544], [-0.854, 5.016, 22.859], [8.102, 1.944, 21.517], [4.994, 6.105, 23.663], [-0.397, 1.872, 24.28], [1.794, 9.905, 22.538], [2.312, 4.095, 23.989], [5.64, 13.165, 24.105], [-0.8, 8.299, 23.939], [5.974, 3.665, 25.472], [0.661, 11.876, 25.481], [2.476, 7.626, 25.162], [3.134, 1.545, 25.636], [6.73, 10.495, 25.832], [0.138, 5.801, 26.103], [6.162, 7.182, 26.696], [0.466, 2.767, 27.12], [3.724, 11.189, 26.857], [3.205, 5.003, 27.642], [6.793, 0.563, 27.681], [0.441, 9.057, 28.035], [6.422, 3.777, 28.579], [0.803, 12.363, 28.741], [3.491, 8.256, 28.206], [3.478, 1.558, 28.954], [6.266, 10.086, 29.063], [-0.132, 5.636, 29.54], [5.054, 6.438, 30.292], [-0.166, 1.995, 30.623], [3.082, 10.683, 30.373], [2.558, 4.006, 30.741], [5.679, 12.802, 30.798], [-1.255, 8.21, 31.102], [5.675, 3.154, 31.694], [-0.206, 11.325, 31.912], [1.683, 7.525, 32.25]]}}], "notes_on_the_results": {"notes": ["in cell 1 the two interfaces together are rich in the semiconductor's anions, as the search could choose among a face's endings and add atoms; a real contact with fewer to draw on could have another barrier", "in the cell part of the thin contact has sheared or left its crystal's sites, and the interface energy includes what that gained", "at electron barriers under 0.16 eV the Fermi level is inside r²SCAN's own conduction band, whose electrons may hold the barrier up", "in its cell the two crystals have mixed, so the interface isn't abrupt: the barrier there is that of the mixed layer found, and not of the contact's own crystal and face, and the interface energy includes the heat of that reaction, as far as this thin cell and short search let it go", "the search could add or remove atoms at the chemical potentials given, as if from a reservoir, and the interface energy includes what that gained; had the two crystals been their only source, with pure elements left over or the alloy's proportions shifted, the same cells would give −1.42 J/m², or less if those elements reacted in turn"]}, "run_times": ["structure search with the learned potential PET-MAD (186 atoms): 1,027 s on 16 vCPUs (AMD EPYC).", "r²SCAN relaxation of a contact's cell in our DFT code (186 atoms): 453 s on 60 vCPUs (AMD EPYC).", "r²SCAN single point of a contact's cell in our DFT code (186 atoms): 153 s on 60 vCPUs (AMD EPYC).", "r²SCAN single point of the bulk semiconductor in our DFT code (4 atoms): 4 s on 16 vCPUs (AMD EPYC).", "r²SCAN single points of the bulk references in our DFT code, 4 runs (1 to 12 atoms): 3 to 11 s each on 8 vCPUs (AMD EPYC).", "r²SCAN single points of the bulk references in our DFT code, 3 runs (2 to 3 atoms): 4 to 6 s each on 16 vCPUs (AMD EPYC)."]}